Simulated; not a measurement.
{"material": "amorphous SiO₂/largely crystalline HfO₂ with an oxide layer of 75% Gd and 25% Zr", "family": "dipole layers between amorphous silica and largely crystalline hafnia", "design": {"dopant": "Zr", "codopant": "Gd", "share": 75}, "added_cations_1e14_per_cm2": {"Gd": 5.44, "Zr": 1.81}, "method": "Learned potentials made this structure. NEP89 quenched the two films, and PET-MAD relaxed them, and then, with every mass set to 25 u, melted the middle of the stack at 5000 K, held it at 3200 K for 4.5 ps, cooled it to 1400 K in 9 ps and then to 100 K, and relaxed it. r²SCAN in VASP at 420 eV (PAW, Γ point, dipole correction) then relaxed it for up to 12 steps, towards 0.12 eV/Å. Atoms tagged 0 stayed where the potentials put them, and those tagged 2 moved as one body. A threshold shift is the vacuum step of a blank, which is the same stack with a layer of HfO₂, less this stack's. The learned potential is poor for open 4f shells, so it melted Y in place of Gd, and only the DFT relaxation tells the two apart. There Gd is trivalent, with its 4f electrons held in the core, so their levels are left out of the gap. Our DFT code has no PAW file of Eu, Gd or Yb with 4f in the core, so VASP calculated these cells. The undoped ones are our DFT code's.", "check_against_measurements": "This method missed its check: for six elements, differences between mean shifts were 0.32 V off, where 0.25 was allowed and predicting no change gives 0.44. That supports a large change's direction, and not its size. The other quantities are unchecked. Measured with Gd alone, in other stacks: about −0.35 V from a cap of unknown dose, though +0.11 V without the gate's silicon overlayer (Caraveo-Frescas et al., Applied Physics Letters, 2012). No measured shift was compared for Zr.", "limits": "There is no silicon channel, gate metal or fixed charge, and the layer was put at the interface by hand. The potentials have no explicit long-range electrostatics. PET-MAD's energies favour large dipoles more than r²SCAN's do, so it probably exaggerates differences between layers. The slab's free faces can set its gap. The melt's height is fixed by an assumed volume for each oxide, which the added thickness mostly repeats.", "note": "This is one small glass. Its step scatters from glass to glass by 0.6 to 1.2 V, depending on the layer, so only the mean of many is a prediction. A state's shares are of its weight inside VASP's PAW spheres, and another division would give other shares.", "zero_of_the_shifts": "The blank only adds HfO₂ to HfO₂, which should shift nothing, yet its vacuum step lies 0.26 ± 0.05 V from that of the stack with no layer, for an unknown cause. So the zero of these shifts is unsure by about that much, and those from the blank were mostly more negative than the measured ones. This layer's mean shift is negative from the blank and positive from the stack with no layer, so the calculation doesn't show which way it moves a threshold.", "threshold_shift_of_all_cells_V": {"mean": -0.244, "standard_error": 0.07, "cells": 128, "mean_from_the_stack_with_no_layer": 0.021}, "r2SCAN": {"vacuum_step_hafnia_less_silica_eV": -0.686, "slab_gap_eV": 4.277, "highest_filled_state_shares": {"Si": 0.0, "O": 0.86, "Hf": 0.01, "Gd": 0.1, "Zr": 0.03}, "lowest_empty_state_shares": {"Si": 0.02, "O": 0.17, "Hf": 0.67, "Gd": 0.12, "Zr": 0.03}, "threshold_shift_V": -0.93, "largest_force_left_eV_per_angstrom": 0.116, "dopants": {"Gd": {"effective_coordination_number": 5.56, "oxygen_bond_angstrom": 2.316, "share_of_its_oxygens_on_Si": 0.42, "share_of_its_oxygens_on_Hf": 0.5}, "Zr": {"effective_coordination_number": 4.47, "oxygen_bond_angstrom": 2.03, "share_of_its_oxygens_on_Si": 0.5, "share_of_its_oxygens_on_Hf": 0.4}}, "Si_O_Si_bridges": 41, "oxygens_on_one_Si": 13, "O_O_bonds": 0}, "structure_from_the_learned_potentials": {"cell_angstrom": [10.5, 10.5, 29.0], "elements": "Si O Si O O O O O O Si O O O O Si Si O Si O Si O O O O Si O Si Si O O Si O O Si Si Si O O O Si O Si O O O Si Si Si Si O O O O O O O O O O O Si Si O O Si O O Si O O O O Hf O O O O O O O O O O O Hf Hf Hf O Hf O O O O O Hf Hf O O Hf O Hf O O O Hf O O O O Hf Hf O O Hf O O O O Hf Hf O O Hf Hf O O Hf O O Hf O O O Hf Hf O O O Hf O Hf O Hf O Gd Gd Gd O O O O O Zr O Gd O O Gd Gd O O Zr O O O", "tags": "111010101100101011100001100001100000100110101101111001101110001000011100111121222112111212221112212122221211222122212111211211122111122112212222111111111111111111111", "positions_angstrom": [[5.483, 9.054, 11.616], [1.414, 8.632, 15.684], [0.757, 9.956, 14.988], [9.895, 1.526, 6.126], [7.403, 3.444, 12.841], [2.95, 8.216, 5.404], [4.392, 8.805, 12.723], [3.954, 6.67, 8.828], [8.458, 1.534, 11.58], [8.689, 8.756, 13.812], [7.539, 0.433, 5.357], [5.524, 9.154, 5.329], [7.342, 8.572, 14.705], [8.316, 4.594, 7.769], [7.819, 0.074, 11.495], [4.426, 3.384, 8.652], [4.696, 3.453, 12.915], [7.22, 4.607, 8.988], [3.001, 1.617, 11.877], [0.412, 2.685, 6.669], [1.203, 8.597, 7.315], [1.874, 0.763, 8.293], [1.94, 2.366, 6.252], [6.684, 7.94, 11.623], [7.088, 6.427, 11.301], [10.326, 4.081, 6.104], [7.068, 9.426, 5.799], [8.041, 10.284, 8.398], [0.317, 2.795, 8.298], [4.995, 8.978, 10.063], [3.599, 3.061, 11.707], [9.375, 7.399, 7.349], [2.1, 6.208, 6.898], [9.219, 7.242, 5.732], [4.06, 9.236, 6.058], [2.875, 1.327, 7.103], [2.397, 4.127, 12.136], [3.12, 4.274, 8.323], [8.546, 5.795, 5.407], [8.433, 3.152, 11.612], [6.257, 10.477, 11.902], [1.636, 7.568, 6.125], [8.585, 6.105, 11.737], [5.764, 4.244, 8.298], [7.787, 3.631, 10.175], [6.078, 4.27, 13.193], [8.265, 1.59, 6.234], [3.947, 8.286, 9.081], [1.309, 7.457, 10.267], [4.389, 3.191, 10.266], [7.837, 10.096, 9.944], [0.289, 7.352, 5.199], [3.415, 0.221, 6.059], [3.846, 6.734, 14.816], [2.504, 8.483, 9.843], [9.588, 9.929, 8.063], [6.956, 6.043, 9.716], [9.871, 1.942, 14.244], [8.678, 9.548, 12.412], [7.849, 1.303, 7.813], [10.303, 8.498, 8.113], [2.657, 5.803, 8.373], [1.495, 6.046, 9.455], [7.112, 9.356, 7.431], [8.732, 4.411, 6.225], [4.313, 8.902, 7.609], [8.168, 8.371, 5.197], [0.821, 1.555, 9.187], [2.473, 5.609, 18.149], [10.454, 8.123, 9.665], [4.19, 2.051, 7.749], [7.878, 3.098, 5.733], [4.5, 9.901, 17.851], [7.477, 5.994, 19.722], [0.868, 5.852, 20.171], [0.66, 0.5, 20.032], [0.715, 4.263, 23.802], [6.267, 3.584, 18.375], [4.216, 4.263, 23.802], [0.716, 9.512, 23.802], [9.468, 1.854, 21.792], [4.249, 0.662, 20.144], [6.019, 4.575, 14.779], [7.716, 9.511, 23.801], [7.562, 9.13, 16.784], [4.266, 4.603, 18.264], [5.889, 7.22, 19.521], [4.218, 9.511, 23.802], [2.449, 7.091, 19.633], [5.967, 9.829, 21.982], [5.965, 1.856, 21.793], [9.468, 9.828, 21.981], [7.664, 1.174, 20.116], [8.116, 3.381, 16.465], [0.685, 4.518, 18.734], [2.466, 8.361, 23.373], [4.213, 7.071, 23.74], [4.008, 3.161, 19.642], [9.467, 3.112, 23.375], [0.784, 5.576, 14.421], [4.217, 5.696, 22.272], [7.719, 4.262, 23.803], [7.719, 7.07, 23.742], [4.218, 1.822, 23.749], [0.565, 10.054, 18.138], [2.466, 4.581, 21.984], [3.92, 0.442, 15.944], [2.095, 2.823, 14.682], [9.467, 4.576, 21.98], [5.967, 3.111, 23.375], [9.467, 8.361, 23.373], [5.659, 1.016, 17.956], [0.717, 7.07, 23.746], [4.218, 0.449, 22.276], [2.461, 7.107, 21.788], [4.296, 5.908, 20.081], [0.717, 1.821, 23.748], [7.534, 0.6, 16.072], [7.934, 5.068, 17.927], [2.607, 1.911, 16.296], [2.468, 1.859, 21.794], [4.084, 3.416, 16.586], [9.505, 2.016, 19.76], [2.467, 3.113, 23.377], [0.81, 3.052, 20.157], [0.787, 0.606, 16.195], [2.423, 1.826, 19.679], [5.968, 4.579, 21.984], [5.968, 7.104, 21.79], [5.821, 1.983, 19.695], [5.24, 8.765, 16.33], [1.239, 8.33, 18.767], [7.901, 6.847, 16.682], [7.718, 0.446, 22.275], [0.716, 5.698, 22.272], [4.052, 8.331, 19.121], [9.482, 8.989, 17.309], [7.717, 1.82, 23.744], [0.718, 0.449, 22.275], [9.666, 1.14, 18.002], [7.719, 5.696, 22.273], [9.47, 7.104, 21.79], [5.967, 8.362, 23.372], [2.468, 9.833, 21.985], [5.895, 6.73, 15.473], [1.025, 1.986, 12.764], [3.529, 8.996, 14.604], [9.901, 3.765, 11.987], [9.136, 3.828, 19.068], [9.986, 5.442, 17.41], [0.446, 1.264, 10.627], [1.094, 7.062, 11.799], [9.216, 1.726, 15.988], [2.559, 0.372, 18.134], [10.258, 7.043, 16.006], [1.682, 10.403, 13.784], [1.804, 2.911, 17.905], [2.864, 4.846, 14.214], [6.117, 2.471, 16.312], [9.449, 7.318, 13.877], [6.036, 5.598, 12.264], [10.334, 5.782, 12.655], [9.669, 9.696, 14.755], [5.622, 6.052, 17.734], [6.56, 8.896, 18.543]]}, "structure_after_r2SCAN": {"cell_angstrom": [10.5, 10.5, 29.0], "elements": "Si O Si O O O O O O Si O O O O Si Si O Si O Si O O O O Si O Si Si O O Si O O Si Si Si O O O Si O Si O O O Si Si Si Si O O O O O O O O O O O Si Si O O Si O O Si O O O O Hf O O O O O O O O O O O Hf Hf Hf O Hf O O O O O Hf Hf O O Hf O Hf O O O Hf O O O O Hf Hf O O Hf O O O O Hf Hf O O Hf Hf O O Hf O O Hf O O O Hf Hf O O O Hf O Hf O Hf O Gd Gd Gd O O O O O Zr O Gd O O Gd Gd O O Zr O O O", "tags": "111010101100101011100001100001100000100110101101111001101110001000011100111121222112111212221112212122221211222122212111211211122111122112212222111111111111111111111", "positions_angstrom": [[5.495, 9.007, 11.601], [1.373, 8.64, 15.692], [0.709, 9.92, 14.917], [9.895, 1.526, 6.126], [7.402, 3.414, 12.801], [2.95, 8.216, 5.404], [4.382, 8.713, 12.668], [3.954, 6.67, 8.828], [8.435, 1.495, 11.558], [8.672, 8.687, 13.754], [7.539, 0.433, 5.357], [5.524, 9.154, 5.329], [7.313, 8.507, 14.626], [8.316, 4.594, 7.769], [7.817, 0.031, 11.483], [4.426, 3.384, 8.652], [4.695, 3.355, 12.872], [7.22, 4.59, 8.979], [2.99, 1.557, 11.763], [0.412, 2.685, 6.669], [1.203, 8.597, 7.315], [1.874, 0.763, 8.293], [1.94, 2.366, 6.252], [6.697, 7.898, 11.613], [7.088, 6.382, 11.294], [10.326, 4.081, 6.104], [7.068, 9.426, 5.799], [8.041, 10.284, 8.398], [0.317, 2.795, 8.298], [5.026, 8.961, 10.045], [3.586, 3.008, 11.666], [9.375, 7.399, 7.349], [2.1, 6.208, 6.898], [9.219, 7.242, 5.732], [4.06, 9.236, 6.058], [2.875, 1.327, 7.103], [2.399, 4.078, 12.103], [3.12, 4.274, 8.323], [8.546, 5.795, 5.407], [8.429, 3.11, 11.574], [6.264, 10.423, 11.93], [1.636, 7.568, 6.125], [8.58, 6.026, 11.714], [5.764, 4.244, 8.298], [7.775, 3.589, 10.145], [6.056, 4.202, 13.145], [8.265, 1.59, 6.234], [3.955, 8.284, 9.08], [1.313, 7.458, 10.272], [4.408, 3.191, 10.256], [7.805, 10.073, 9.932], [0.289, 7.352, 5.199], [3.415, 0.221, 6.059], [3.779, 6.709, 14.787], [2.516, 8.477, 9.85], [9.588, 9.929, 8.063], [6.951, 6.02, 9.71], [9.787, 1.858, 14.154], [8.696, 9.488, 12.357], [7.849, 1.303, 7.813], [10.303, 8.498, 8.113], [2.657, 5.803, 8.373], [1.491, 6.049, 9.451], [7.112, 9.356, 7.431], [8.732, 4.411, 6.225], [4.313, 8.902, 7.609], [8.168, 8.371, 5.197], [0.785, 1.522, 9.162], [2.394, 5.519, 18.025], [10.464, 8.129, 9.664], [4.19, 2.051, 7.749], [7.878, 3.098, 5.733], [4.445, 9.851, 17.802], [7.386, 5.904, 19.616], [0.797, 5.79, 20.031], [0.598, 0.432, 19.899], [0.635, 4.206, 23.645], [6.172, 3.529, 18.256], [4.136, 4.206, 23.645], [0.636, 9.455, 23.646], [9.388, 1.797, 21.636], [4.184, 0.593, 19.998], [5.958, 4.495, 14.731], [7.636, 9.454, 23.645], [7.487, 9.058, 16.724], [4.208, 4.55, 18.153], [5.814, 7.146, 19.399], [4.137, 9.454, 23.645], [2.376, 7.007, 19.49], [5.887, 9.772, 21.826], [5.885, 1.799, 21.636], [9.387, 9.771, 21.825], [7.587, 1.127, 19.976], [8.036, 3.3, 16.377], [0.612, 4.432, 18.63], [2.386, 8.304, 23.216], [4.133, 7.014, 23.583], [3.92, 3.078, 19.484], [9.387, 3.055, 23.218], [0.768, 5.507, 14.387], [4.137, 5.639, 22.115], [7.638, 4.205, 23.646], [7.639, 7.013, 23.586], [4.138, 1.765, 23.592], [0.518, 9.977, 18.022], [2.386, 4.524, 21.827], [3.914, 0.438, 15.871], [2.018, 2.71, 14.598], [9.387, 4.519, 21.823], [5.887, 3.054, 23.219], [9.387, 8.304, 23.217], [5.616, 0.947, 17.866], [0.636, 7.013, 23.59], [4.138, 0.392, 22.12], [2.381, 7.05, 21.632], [4.22, 5.831, 19.938], [0.637, 1.764, 23.591], [7.477, 0.503, 15.98], [7.871, 4.977, 17.837], [2.542, 1.844, 16.217], [2.388, 1.802, 21.637], [3.968, 3.399, 16.459], [9.428, 1.939, 19.625], [2.386, 3.056, 23.22], [0.731, 2.979, 20.035], [0.737, 0.588, 16.096], [2.343, 1.758, 19.551], [5.888, 4.522, 21.827], [5.887, 7.048, 21.634], [5.747, 1.939, 19.565], [5.218, 8.74, 16.271], [1.175, 8.245, 18.63], [7.856, 6.809, 16.635], [7.638, 0.389, 22.118], [0.636, 5.641, 22.116], [3.984, 8.24, 18.994], [9.409, 8.956, 17.228], [7.637, 1.763, 23.588], [0.638, 0.392, 22.119], [9.616, 1.053, 17.891], [7.639, 5.639, 22.116], [9.39, 7.047, 21.634], [5.886, 8.304, 23.215], [2.388, 9.776, 21.828], [5.87, 6.688, 15.354], [0.976, 1.905, 12.685], [3.487, 8.954, 14.558], [9.904, 3.711, 11.926], [9.05, 3.747, 18.97], [9.899, 5.326, 17.314], [0.352, 1.17, 10.569], [1.099, 7.046, 11.801], [9.144, 1.649, 15.906], [2.502, 0.297, 18.016], [10.21, 7.005, 15.997], [1.63, 10.323, 13.694], [1.712, 2.824, 17.794], [2.862, 4.747, 14.241], [6.014, 2.362, 16.16], [9.432, 7.25, 13.818], [6.022, 5.561, 12.257], [10.346, 5.723, 12.622], [9.634, 9.626, 14.7], [5.56, 5.994, 17.621], [6.49, 8.837, 18.48]]}, "run_times": ["melt and quench of 2 cells with the learned potential PET-MAD, 64 runs (165 atoms): 2,067 to 12,737 s each on 4 vCPUs (AMD EPYC, Intel Xeon).", "r²SCAN relaxation in VASP, 128 runs (165 atoms): 1,001 to 4,158 s each on 16 vCPUs (AMD EPYC, Intel Xeon).", "HSE06 single point in VASP, 4 runs (165 atoms): 1,374 to 1,859 s each on 16 vCPUs (AMD EPYC, Intel Xeon)."]}